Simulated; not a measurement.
{"formula": "Ce(SH)2Cl", "space_group": "P2_1/m", "property": "electric field gradients and quadrupole couplings", "method": {"name": "r²SCAN", "program": "dft", "known_error": "In our tests on 74 crystals, none a known magnet or with a U, 83 quadrupole couplings lay typically 10% from the measured ones, but small ones can be far off, and in four salts with nearly degenerate d orbitals Fe's Mössbauer splittings were mostly 1.6 to 3 times too large."}, "notes": ["The gradients are for atoms at rest. Vzz is the tensor's principal value of largest size. A coupling is the size of eQVzz/h, for the isotope's tabulated quadrupole moment Q (Stone, IAEA, INDC(NDS)-0833, 2021). A site's number counts its element's sites in the structure's order.", "Spin–orbit coupling is left out, which can move the gradients at and beside Ce. In our tests it moved some heavy elements' by next to nothing, and Bi's in Bi₂Se₃ by over half.", "The gradients are those of the magnetic state, whose order, uneven filling of the orbitals or slight distortion can give a site a gradient or an asymmetry that the structure's symmetry forbids. Where it makes a site's atoms differ, the largest is given. An NQR line leaves out the hyperfine field of that order, which would split it.", "Our tests had no ²H.", "The remaining notes are on the crystal's structure and ground state.", "r²SCAN leaves the 4f electron of trivalent Ce at the Fermi level, which can make an insulator a metal. A partly filled 4f shell has several states in r²SCAN, and a calculation can end in one that is up to 0.1 eV per atom above the lowest.", "r²SCAN can choose the wrong magnetic order, or give one to a crystal that really has none."], "caution": "Some of these results are doubtful; see the notes after them.", "structure": {"cell": {"a": 7.761, "b": 4.376, "c": 7.754, "beta": 118.73}, "sites": [["Ce", "2e", 0.1638, 0.25, 0.3365], ["H", "2e", 0.2655, 0.25, 0.8996], ["H", "2e", 0.6048, 0.25, 0.8646], ["S", "2e", 0.1022, 0.25, 0.918], ["S", "2e", 0.5843, 0.25, 0.6827], ["Cl", "2e", 0.8077, 0.25, 0.3913]], "relaxed_in": "r²SCAN", "starting_structure": "a calculated one, made by putting other elements into a structure from the Materials Project or the Crystallography Open Database and relaxing it with the learned potential PET-OMat"}, "values": {"sites": {"Ce": {"Vzz_1e21_V_per_m2": null}, "H1": {"Vzz_1e21_V_per_m2": 2.25, "asymmetry": 0.02, "isotope": "2H", "quadrupole_coupling_size_MHz": 0.155, "highest_NQR_line_MHz": 0.117}, "H2": {"Vzz_1e21_V_per_m2": 2.26, "asymmetry": 0.02, "isotope": "2H", "quadrupole_coupling_size_MHz": 0.156, "highest_NQR_line_MHz": 0.118}, "S1": {"Vzz_1e21_V_per_m2": 16.6, "asymmetry": 0.09, "isotope": "33S", "quadrupole_coupling_size_MHz": 27.8, "highest_NQR_line_MHz": 13.9}, "S2": {"Vzz_1e21_V_per_m2": 16.2, "asymmetry": 0.12, "isotope": "33S", "quadrupole_coupling_size_MHz": 27.2, "highest_NQR_line_MHz": 13.6}, "Cl": {"Vzz_1e21_V_per_m2": -3.74, "asymmetry": 0.58, "Vzz_axis": "at 70° to its shortest bond (to Ce)", "isotope": "35Cl", "quadrupole_coupling_size_MHz": 7.39, "highest_NQR_line_MHz": 3.9}}}, "ground_state": {"method": "r²SCAN", "program": "dft", "energy_above_hull_meV_per_atom": 0, "magnetic_order": "antiferromagnetic", "kind_of_order_is_decided_in_this_method": false}, "notes_on_the_results": {"notes": ["In 10²¹ V/m², Vzz comes out as −2.61 (asymmetry 1.00) at Ce. That isn't given as a value, since the f shell may be partly filled, and this calculation can't be relied on for which of its orbitals are filled.", "By Löwdin's projections, Cl's p orbital along the axis of Vzz holds 1.88 electrons, and the two across it 1.80 each on average. These counts move charge from anions to cations, so they compare only between sites with like neighbours, and to about 0.03 electron. In our tests an imbalance of under 0.2 electron followed the gradient poorly.", "Where the asymmetry is near 1, Vzz's sign and axis say little.", "The remaining notes are on the crystal's structure and ground state.", "The magnetic order is undecided, since the states that were compared may fill their orbitals differently.", "In its magnetic order, a distortion shifts atoms by up to 0.01 Å, which is averaged out in the structure that is given.", "Beside the open 4f shell of trivalent Ce, the gap in r²SCAN usually opens at the 4f levels, and one of this size was typically a third of HSE06's in our tests."]}, "run_times": {"this_property": ["r²SCAN single point with electric field gradients (24 atoms, 120 k-points, spin-polarised): 19 min on 16 vCPUs (Intel Xeon).", "r²SCAN single point (24 atoms, 120 k-points, spin-polarised): 14 min on 16 vCPUs (Intel Xeon).", "Together these used 8.7 vCPU-hours."]}}